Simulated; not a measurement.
{"formula": "Cu2HgSiSe2S2", "space_group": "Fmm2", "property": "point defect", "of": {"defect": "N on Se's site"}, "method": {"name": "r²SCAN supercell at one k-point, searched from several starting structures in PBEsol, corrected for its size, and set against HSE06's band edges", "program": "VASP 6.6.1, with our DFT code for the band edges and the permittivity, and pydefect 0.10.1 for the correction", "known_error": "Twenty-four acceptors' levels were 0.26 eV from measured ones on average, and mostly too deep, and localised holes were up to 0.8 eV too deep; formation energies were 0.5 eV off for Schottky and Frenkel pairs, nearly all in halides, and a like calculation of neutral oxygen vacancies was 0.8 eV off."}, "notes": ["Charges from +1 to −1 were calculated, in a supercell of 48 atoms whose images lie 10.3 Å apart. There, at one mean-value k-point, away from Γ, VASP relaxed nine defect structures with PBEsol, and then, with r²SCAN, the best at each charge that the defect held. A relaxation stops, often at its first step in the second functional, once it is predicted to gain under 4 meV more in the first or 8 meV in the second, and that gain is counted. One that runs out of steps may have up to 50 meV left. The size correction (after Kumagai and Oba) uses a static permittivity of 10.9 to 17.2 by axis, from our DFT code's perturbation theory with r²SCAN. That functional gives this crystal a direct gap of only 0.53 eV, so the permittivity is a rough one, from a coarse k-mesh that avoids the points of high symmetry.", "N₂ is taken as no richer than at 1000 K and 1 bar, and all else is at 0 K.", "Only the nearest neighbours are listed, so longer bonds may be left out.", "The remaining notes are on the crystal's structure and ground state.", "r²SCAN puts Cu's and Ag's filled d levels too high, so such a compound's gap is typically 0.6 to 1.1 eV too narrow, and can close."], "caution": "Some of these results are doubtful; see the notes after them.", "structure": {"cell": {"a": 7.92, "b": 7.962, "c": 10.574}, "sites": [["Cu", "8b", 0.25, 0.25, 0], ["Hg", "4a", 0, 0, 0.2376], ["Si", "4a", 0, 0, 0.7272], ["Se", "8c", 0, 0.2195, 0.8681], ["S", "8d", 0.2167, 0, 0.6043]], "relaxed_in": "r²SCAN", "starting_structure": "a calculated one from the Open Quantum Materials Database"}, "values": {"host_band_gap_eV": 1.32, "stable_charges": [0, -1], "further_charges_may_be_stable": true, "transition_levels": [{"charges": "0/-1", "above_valence_band_eV": 0.44, "below_conduction_band_eV": 0.88}], "formation_energy_with_fermi_level_at_valence_band_top_eV": {"0": 3.17, "-1": 3.62}, "formation_energy_with_fermi_level_in_mid_gap_eV": 2.96, "growth_for_these_energies": {"favours_the_defect": "most", "chemical_potentials_from_elements_at_0_K_eV": {"N": -1.83, "Se": -0.52}, "in_equilibrium_with": ["the phases into which the crystal would decompose, in its place", "elemental Hg", "solid HgSe from the Materials Project", "solid Hg₂SiSe₄ (structure by analogy)", "solid Si₃N₄ from the Materials Project"]}, "unpaired_electrons": {"0": 1, "-1": 0}, "capture_of_a_carrier": {"charge_before": 0, "captures": "electron", "zero_phonon_line_eV": 0.87, "relaxation_energy_eV": 0.16, "mean_phonon_energy_meV": 35, "huang_rhys_factor": null, "classical_barrier_to_nonradiative_capture_eV": 0.79, "emission_peak_if_radiative_eV": 0.71, "emission_width_at_300_K_eV": 0.23}}, "ground_state": {"method": "r²SCAN", "program": "our DFT code", "energy_above_hull_meV_per_atom": 23, "magnetic_order": "none"}, "notes_on_the_results": {"notes": ["Aligned by the mean electrostatic potential, HSE06's valence-band top lies 0.66 eV below r²SCAN's, and its conduction-band bottom 0.11 eV above r²SCAN's, whose gap is 0.54 eV with the supercell's settings. These values leave out spin–orbit coupling, which hardly changes the ground state's gap. Unless it is said below, a deep level stays put while those edges move, so its depth changes by that edge's shift.", "At the level (0/−1) the hole is localised on a pair of Cu that were 3.04 Å apart, though it is at the point of spreading. Its energy is taken from the orbital that it empties, in the distorted cell with that orbital filled, since r²SCAN would spread it out, and moves with the valence-band top from r²SCAN to HSE06. It isn't known whether the defect can turn positive, since no starting structure put a second hole into the first one's distortion.", "At a charge of −1, it has 1 Si at 1.69 Å, 2 Cu at 1.99 Å and 1 Hg at 2.23 Å, where Se had 1 Si at 2.30 Å, 2 Cu at 2.43 Å and 1 Hg at 2.63 Å, and lies 0.3 Å off the site. At a charge of 0 the defect has the localised hole. It is shared by two Cu, which close from 3.04 to 2.62 Å and hold 31% and 30% of its orbital.", "These energies put the crystal 23 meV per atom above its competing phases of other formulas, which is within the functional's error, so it is taken as level with them, which narrows the chemical potentials' range or fixes them.", "At a charge of 0 the defect can capture an electron from the conduction-band bottom, which frees 0.87 eV. The atoms then move, by 7.9 amu^½ Å in mass-weighted distance, and give 0.16 eV to phonons, so the emission peaks at 0.71 eV. Of that relaxation, 0.07 eV is the correction for the cell's size, mostly for the ions' polarisation beyond it. The motion and its forces are only those within the cell. By the forces that set off that motion, the phonons' mean energy is 35 meV, and so the Huang–Rhys factor is 4.6. That makes the band 0.18 eV wide at half its height in the cold, and 0.23 eV at 300 K. The two states' parabolas cross 0.79 eV up, which is the classical barrier to capture without light. Any error in HSE06's gap passes into these energies. Stiff modes rule the phonons' mean energy, and far softer ones the atoms' motion, so that Huang–Rhys factor can't be trusted. In our tests in GaN, this method's emission peaks were 0.15 to 0.9 eV too low."]}, "run_times": {"this_property": ["Our DFT code, r²SCAN single point (8 atoms, 4×4×4 k-mesh): 5 s on 4 vCPUs (AMD EPYC).", "Our DFT code, HSE06 single point with band energies (8 atoms, 5×5×5 k-mesh, bands at 2 k-points): 83 s on 16 vCPUs (AMD EPYC).", "Our DFT code, r²SCAN single point with band energies (8 atoms, 5×5×5 k-mesh, bands at 4 k-points): 11 s on 4 vCPUs (AMD EPYC).", "Our DFT code, r²SCAN DFPT permittivity and Born charges with their ground state (8 atoms, 4×4×4 k-mesh): 7.1 min on 4 vCPUs (AMD EPYC).", "Our DFT code, r²SCAN DFPT Γ-point phonons with their ground state (8 atoms, 4×4×4 k-mesh): 27 s on 16 vCPUs (AMD EPYC).", "pydefect, finite-size charge corrections, 11 runs: 2 to 4 s each on 4 vCPUs (AMD EPYC), summing to 26 s.", "Its runs, timed or not, include those on the perfect crystal, and any on an element, but not those behind its hull of competing phases."]}}